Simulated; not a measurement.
{"material": "amorphous B₅₇Mg₁₉Al₁₈Si₆ oxide", "nominal_atomic_percent": {"Al": 7.39, "B": 23.41, "Mg": 7.8, "O": 58.93, "Si": 2.46}, "how_its_cells_were_made": "The learned potential PET-MAD-S 1.6 cooled 6 melts of about 100 atoms (starting temperature 2700 to 3500 K) at 74 to 95 K/ps, with its pressure corrected to DFT's, to 45% of their starting temperature, and then to 300 K in a few ps. VASP, in r²SCAN+rVV10 without spin, then relaxed each glass's atoms and volume at 0 K. Springs kept the hot anions from pairing. So fast a quench leaves more disorder than a real glass has, and the composition may really crystallise or unmix.", "cell": "Number 4 of 6. One cell's values scatter about the glass's.", "atoms_in_the_cell": {"Al": 7, "B": 23, "Mg": 7, "O": 58, "Si": 3}, "structure": {"method": "A learned potential's quench, last relaxed in r²SCAN+rVV10 by our DFT code.", "cubic_cell_side_angstrom": 10.479, "positions_angstrom": {"Al": [[5.86, 10.38, 8.47], [2.83, 8.31, 3.53], [5.5, 6.94, 4.11], [7.57, 0.26, 0.57], [3.84, 4.7, 2.93], [8.38, 2.63, 9.8], [2.94, 8.74, 0.15]], "B": [[4.26, 3.1, 0.63], [0.87, 4.8, 2.31], [4.1, 0.1, 4.22], [8.03, 6.44, 4.89], [4.94, 7.2, 1.5], [6.82, 4.85, 3.24], [2.43, 0.72, 6.13], [1.43, 4.56, 7.02], [4.11, 2.0, 7.34], [8.94, 2.12, 6.17], [7.41, 2.82, 2.14], [8.85, 0.02, 4.88], [0.71, 1.69, 10.24], [1.67, 4.07, 4.56], [4.29, 8.26, 8.15], [2.75, 1.15, 0.59], [7.66, 5.25, 8.75], [9.28, 7.17, 8.46], [9.66, 8.9, 1.56], [8.39, 0.65, 8.19], [0.13, 9.14, 3.83], [2.52, 6.93, 7.24], [2.62, 6.44, 1.42]], "Mg": [[0.06, 4.55, 9.85], [1.55, 9.64, 8.3], [0.83, 2.03, 7.62], [5.02, 9.9, 1.32], [9.6, 4.54, 4.87], [7.34, 8.21, 7.14], [0.09, 7.96, 6.05]], "O": [[8.54, 0.77, 9.54], [9.17, 1.58, 7.47], [1.49, 1.64, 0.9], [0.99, 3.98, 8.14], [2.88, 1.94, 6.66], [5.57, 8.67, 7.89], [6.93, 7.21, 5.22], [3.06, 0.07, 5.11], [1.21, 8.76, 10.06], [5.19, 0.91, 4.34], [5.02, 3.9, 10.3], [4.09, 6.07, 1.57], [3.68, 2.0, 0.03], [4.5, 3.24, 7.76], [7.28, 2.22, 3.38], [3.83, 7.08, 7.62], [1.64, 7.95, 7.19], [7.49, 10.3, 7.61], [6.38, 4.98, 8.41], [9.28, 6.5, 5.4], [1.95, 6.37, 0.13], [6.8, 2.47, 8.93], [9.4, 8.25, 7.68], [3.84, 7.19, 4.39], [0.63, 4.22, 3.59], [4.62, 8.11, 0.55], [9.33, 1.25, 5.16], [1.01, 3.91, 5.8], [10.23, 6.62, 9.31], [2.13, 5.44, 2.35], [7.54, 10.3, 4.59], [1.19, 8.41, 4.23], [5.55, 5.13, 3.68], [6.08, 10.39, 10.18], [3.47, 9.08, 8.9], [4.75, 0.85, 7.56], [10.17, 2.61, 10.12], [7.9, 5.39, 3.94], [2.12, 5.68, 6.82], [1.11, 0.93, 9.18], [2.47, 7.83, 1.84], [2.96, 4.1, 4.36], [3.99, 9.66, 3.22], [10.26, 9.61, 2.62], [0.04, 4.8, 1.32], [8.65, 3.38, 6.01], [8.68, 9.43, 0.87], [7.12, 4.15, 2.11], [3.14, 10.36, 0.83], [1.28, 0.27, 6.63], [9.71, 9.4, 4.89], [6.59, 0.08, 2.18], [7.79, 2.13, 1.01], [8.05, 6.54, 8.33], [8.53, 4.42, 9.4], [4.11, 3.3, 1.95], [10.14, 7.61, 1.31], [5.88, 7.44, 2.45]], "Si": [[0.61, 7.35, 0.04], [6.63, 0.76, 3.62], [5.66, 3.58, 8.84]]}}, "density": {"method": "The volume that VASP's r²SCAN+rVV10 gave after the learned potential's quench.", "known_error": "It was 4% from the measured density (root mean square) in 45 oxide glasses and dense films.", "g_per_cm3": 2.34}, "thermal_conductivity": {"method": "Calculated by the harmonic theory of Allen and Feldman, in r²SCAN+rVV10 without spin, by our plane-wave PAW DFT code. That relaxed the cell's atoms again at its volume, to 0.003 eV/Å, and found its force constants by perturbation theory, at 500 eV and Γ. They were interpolated to 4×4×4 wavevectors, with the long-ranged forces of the Born charges. A mode's diffusivity sums its couplings to the others by the heat flux, and we gave that sum's delta function a Gaussian's standard deviation of 1.8 meV, which is four spacings of the lower half of the modes. The modes have Bose–Einstein statistics, and the structure is frozen at every temperature. Anharmonicity, the long free paths of sound waves, any electrons' heat and a film's interfaces are left out.", "known_error": "It usually reads low, and it failed its check on films. For about 55 bulk oxide glasses at room temperature, it gave a median 0.8 of the measured value, and 0.65 to 1.1 for eight in ten. About a quarter of those were measured as diffusivities, which we multiplied by our own heat capacities. For 19 oxide and nitride films the median was 0.8 too, but that range was 0.5 to 1.6, and it predicted the changes between one laboratory's films no better than assuming none. In–Zn and In–Ga–Zn oxides read 0.45 to 0.75, and no oxide of Hf or Zr could be checked. Other temperatures are nearly unchecked, and the cold values can be much lower still, as Si₃N₄'s was at 100 K.", "at_300_k_w_per_m_k": 0.731, "along_x_y_and_z_at_300_k_w_per_m_k": [0.798, 0.654, 0.742], "by_temperature_w_per_m_k": {"100 K": 0.346, "150 K": 0.489, "200 K": 0.594, "250 K": 0.672, "300 K": 0.731, "400 K": 0.814, "500 K": 0.869, "600 K": 0.907}}, "dielectric_response": {"method": "Perturbation theory in r²SCAN+rVV10 by our DFT code, on a shifted 2×2×2 mesh, with the ions' part from the harmonic modes at Γ. One soft mode can dominate that part in a cell.", "known_error": "These weren't themselves checked against measurements. In 356 oxide cells both constants were a median 2% above those of a method in VASP, whose static constant erred by about 25% against measured oxides. That one was 1.6 to 1.8 times too high for five of nine films with much La or Zr, and only 0.4 to 0.6 of the four highest measured constants, those of Nb₂O₅, SrTa₂O₆, LaLuO₃ and a bismuth borate.", "electronic_dielectric_constant": 2.36, "static_dielectric_constant": 5.06, "mean_born_charges_e": {"Al": 2.77, "B": 2.13, "Mg": 2.06, "O": -1.59, "Si": 3.14}}, "run_times": ["r²SCAN+rVV10 relaxation, perturbation theory with a field and Allen–Feldman sums in our DFT code (98 atoms): 302 s on 16 vCPUs (AMD EPYC)."]}